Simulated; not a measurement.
{"formula": "Cu3MnSe2S2", "space_group": "Cmm2", "property": "relaxed structure and formation energy", "method": {"name": "r²SCAN", "program": "dft", "known_error": "On compounds other than oxides and halides in our tests, it missed measured formation enthalpies by 0.06 eV per atom and volumes by 1.6% on average. Its competing phases and elements may have used any of our builds. Put on one zero, their energies agreed within 0.13 meV per atom in nine of ten, but about one magnetic run in fifty ended in another state."}, "notes": ["A learned potential took the relaxation's first steps, and DFT finished it. No distortion of lower symmetry was looked for, except any that an order of spins or orbitals brings, so the crystal may be unstable against one.", "The hull is built from a list of measured and predicted phases of these elements, in the same method. Most of those were relaxed by a learned potential and then loosely by DFT, which in a few left the potential's cell as it was.", "In our tests the cohesive energies of 22 transition metals missed by 0.4 eV per atom on average, and a compound carries its elements' errors in proportion.", "A label such as Cu1 counts that element's sites, in the structure's order.", "Our list of phases has no other structure of this formula, so none was compared.", "Its gap is called direct or indirect in the zone of the magnetic cell, which is twice as large as the crystal's primitive cell and folds its bands.", "r²SCAN can choose the wrong magnetic order, or give one to a crystal that really has none."], "caution": "Some of these results are doubtful; see the notes after them.", "values": {"formation_energy_eV_per_atom": -0.414, "energy_above_hull_meV_per_atom": 45, "cohesive_energy_eV_per_atom": 3.65, "band_gap_eV": 0.12, "gap_is_direct": false, "least_direct_gap_eV": 0.15, "density_g_per_cm3": 4.66, "volume_Å3_per_atom": 20.84, "magnetic_order": "antiferromagnetic", "kind_of_order_is_decided_in_this_method": true, "net_moment_μB_per_formula_unit": 0.0, "dimensions_of_bonding": 3, "is_polar": true, "nearest_neighbours_Å": {"Mn–S": 2.19, "Cu–S": 2.27, "Mn–Se": 2.33}, "neighbours": {"Cu1": "2 S at 2.29 Å, 2 Se at 2.41 Å and 2 Mn at 2.71 and 2.80 Å [CuS₂Se₂ tetrahedron, angles 102 to 112°]", "Cu2": "2 S at 2.27 Å, 2 Se at 2.43 Å and 2 Mn at 2.75 Å [CuS₂Se₂ tetrahedron, angles 104 to 115°]", "Mn": "2 S at 2.19 Å, 2 Se at 2.33 Å and 6 Cu (1 at 2.71, 4 at 2.75 and 1 at 2.80 Å) [MnS₂Se₂ tetrahedron]", "Se": "1 Mn at 2.33 Å and 3 Cu (1 at 2.41 and 2 at 2.43 Å)", "S": "1 Mn at 2.19 Å and 3 Cu (2 at 2.27 and 1 at 2.29 Å)"}, "shortest_distances_of_other_pairs_Å": {"Cu–Cu": 3.81}, "lowest_mixture_of_other_formulas": [{"formula": "Cu3Se2S", "space_group": "Cmcm", "share_of_atoms": 0.75, "formation_energy_eV_per_atom": -0.239, "structure_is_from": "OQMD"}, {"formula": "MnS", "space_group": "F-43m", "share_of_atoms": 0.25, "formation_energy_eV_per_atom": -1.12, "structure_is_from": "the Materials Project"}], "energy_above_that_mixture_meV_per_atom": 45}, "structure": {"cell": {"a": 7.626, "b": 7.935, "c": 5.511}, "sites": [["Cu", "2a", 0, 0, 0], ["Cu", "4c", 0.25, 0.25, 0.4804], ["Mn", "2a", 0, 0, 0.4924], ["Se", "4d", 0.2503, 0, 0.7342], ["S", "4e", 0, 0.2244, 0.2602]], "relaxed_in": "r²SCAN", "before_relaxation": {"source": "a calculated one, made by putting other elements into a structure from the Materials Project or the Crystallography Open Database and relaxing it with the learned potential PET-OMat", "space_group": "Cmm2", "cell": {"a": 7.682, "b": 8.017, "c": 5.55}, "sites": [["Cu", "2a", 0, 0, 0], ["Cu", "4c", 0.25, 0.25, 0.4796], ["Mn", "2a", 0, 0, 0.4916], ["Se", "4d", 0.2504, 0, 0.7324], ["S", "4e", 0, 0.2224, 0.2613]]}}, "notes_on_the_results": {"notes": ["Through its 2 Se and 2 S, each Cu shares edges with 2 Mn, and corners with 8 Cu (Cu–S/Se–Cu 110 to 114°). Through its 2 Se and 2 S, Mn shares edges with 6 Cu.", "The formation energy is relative to fcc Cu, antiferromagnetic δ-Mn (lower in r²SCAN than its usual form), trigonal Se and orthorhombic S₈.", "The MnS in the mixture lies 45 meV per atom below its usual form, which is in space group Fm-3m (COD 9008675).", "In its magnetic order, a distortion strains the crystal by up to 0.2%, which is averaged out in the structure that is given.", "Calculated moments can open a gap as narrow as this crystal's in one that is really a metal, as r²SCAN's do in TaSe₂, though a real gap may also be wider."]}, "run_times": {"relaxation_and_ground_state": ["r²SCAN single point, 10 runs: from 18 s (8 atoms, 250 k-points, light settings) to 86 s (8 atoms, 640 k-points, spin-polarised) on 4 vCPUs, summing to 6.5 min.", "r²SCAN single point, 13 runs (spin-polarised): from 13 s (16 atoms, 5×5×5 k-mesh, light settings) to 80 s (32 atoms, 80 k-points, light settings) on 16 vCPUs, summing to 6.8 min.", "r²SCAN single point (32 atoms, 128 k-points, spin-polarised, light settings): 7 s on one H100 GPU.", "r²SCAN relaxation (8 atoms, 240 k-points, spin-polarised, 5 steps): 20 s on 16 vCPUs (AMD EPYC).", "r²SCAN relaxation (16 atoms, 120 k-points, spin-polarised, 4 steps): 3.0 min on 4 vCPUs (Intel Xeon 6975P-C).", "r²SCAN single point with band energies, 3 runs (16 atoms, 320 k-points, spin-polarised): from 82 s (bands at 22 k-points) to 1.7 min (bands at 65 k-points) on 16 vCPUs (AMD EPYC), summing to 4.6 min.", "Together these used 3.8 vCPU-hours and 7 s of an H100."]}}